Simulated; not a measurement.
{"material": "amorphous Hf₀.₈Zr₀.₂O₂ on monolayer MoTe₂", "family": "amorphous insulators on monolayer channels", "design": {"channel": "MoTe2", "host": "Hf", "guest": "Zr", "share": 0.2, "nitrogen": 0}, "what": "one periodic stack of amorphous Hf₀.₈Zr₀.₂O₂ and monolayer MoTe₂, with two interfaces", "formula": "Hf36Mo12Zr9H8O94Te24", "method": "A stack is periodic, with one perfect trigonal prismatic sheet of 12 formula units between the two faces of a film of the insulator. The film was melted and quenched alone by the learned potential PET-MAD, with every mass set to 25 u, and four hydrogens on each face, which extra anions balance (two H₂O in an oxide). Restraints kept it within 21 Å, the anions apart, and each hydrogen on an anion near its face. That potential, with D3's dispersion, laid the sheet on the film and set the stack's height. Then r²SCAN+rVV10 relaxed its atoms for up to about eight steps at Γ, and r²SCAN at one other k-point lined up the sheet and the film's middle by the potentials at their atoms. The insulator's edges are medians over 6 cells of the glass alone, which PET-MAD quenched and r²SCAN relaxed. They are from PBE0 with 1/ε∞ of exact exchange, in one snapshot of PET-MAD's zero-point and 300 K vibrations. The sheet is cut from the 2H crystal, as r²SCAN+rVV10 relaxes that. Its edges are the free sheet's in HSE06, each moved as spin–orbit coupling moves r²SCAN's. The code is our DFT code, but for the crystal, the spin–orbit shifts and the glass's ε∞, which are VASP's.", "check_against_measurements": {"summary": "This method failed its check, against 20 barriers for holes by photoemission on MoS₂ and WS₂ of one or more layers. A change of insulator was 1.31 eV off (root mean square), where 0.5 was allowed and predicting no change gives 1.28. The values were 1.0 eV off, and the worst, one each of TiO₂ and ZnO, 2.5 eV. Three changes of channel on silica were 0.95 eV off, against 0.57. Six conduction edges by internal photoemission were from 0.4 eV too low to 1.4 eV too high. These figures are from before hydrogen was tethered to the anions in the melt. The channel's gap, which the barrier for electrons subtracts, is unchecked, as are the density, the permittivity and the bonds.", "properties": {}}, "caveats": ["The barriers rest on the dipoles of the film's faces, which the potential and the assumed amount of hydrogen set, and the standard errors leave that out. The potential feels no long-range field, and nothing keeps a film unpolarised. So a stack's barriers are for the film's middle, between faces whose own can differ by 2 eV. An insulator that is grown on a sheet may meet it quite differently, and its screening of the sheet's gap isn't included.", "A stack has a gap if r²SCAN gives it over 0.3 eV at its one k-point. The others are averaged in, and the mean is unsound if they are the majority.", "By our own rule, a cell is partly crystallised if its cations' strongest Bragg peak is over half a perfect crystal's. Glassy ones have 0.15 to 0.4 of it, and some lie between.", "The hybrid's gaps of these glasses can miss those of real films by about 2 eV either way. Silica's is 9.9 eV against a measured 8.9 (Afanas'ev and Stesmans, 2000).", "The quick quench leaves defects in some films, such as molecules of water, or silicon with under four anions."], "this_stack": {"electron_barrier_ev": 1.897, "hole_barrier_ev": 2.797, "r2scan_gap_at_one_k_point_ev": 1.484}, "mean_of_all_stacks": {"electron_barrier_ev": 1.819, "hole_barrier_ev": 2.875, "percent_with_a_gap": 100.0}, "partly_crystallised": false, "strongest_bragg_peak_of_the_cations": 0.267, "closest_pair_across_without_hydrogen": {"atoms": "Te–O", "angstrom": 3.02}, "hydrogens_on_no_anion": 0, "quench_ps": 13.8, "structure_from_learned_potential": {"lattice_angstrom": [[12.271, 0.0, 0.0], [-6.135, 10.627, 0.0], [0.0, 0.0, 22.711]], "sites_fractional": [["Mo", 0.1821, 0.6699, 0.07], ["Te", 0.8481, 0.3329, 0.9914], ["Te", 0.8491, 0.3365, 0.1494], ["Mo", 0.3487, 0.0034, 0.0708], ["Te", 0.0153, 0.6689, 0.99], ["Te", 0.015, 0.6692, 0.1486], ["Mo", 0.183, 0.1708, 0.0701], ["Te", 0.8487, 0.8366, 0.9918], ["Te", 0.8539, 0.8393, 0.1497], ["Mo", 0.3474, 0.5012, 0.0709], ["Te", 0.0153, 0.1684, 0.9913], ["Te", 0.0168, 0.171, 0.1497], ["Mo", 0.516, 0.8378, 0.0723], ["Te", 0.1825, 0.5026, 0.9911], ["Te", 0.1818, 0.5036, 0.1495], ["Mo", 0.5153, 0.338, 0.0709], ["Te", 0.1835, 0.0036, 0.9907], ["Te", 0.1815, 0.0037, 0.149], ["Mo", 0.6862, 0.6705, 0.0727], ["Te", 0.3494, 0.3368, 0.9906], ["Te", 0.3486, 0.3368, 0.15], ["Mo", 0.8497, 0.0037, 0.0715], ["Te", 0.5201, 0.6705, 0.9959], ["Te", 0.5139, 0.6683, 0.1497], ["Mo", 0.6816, 0.1685, 0.071], ["Te", 0.3507, 0.837, 0.9916], ["Te", 0.3473, 0.8361, 0.1501], ["Mo", 0.8489, 0.5023, 0.0696], ["Te", 0.5152, 0.1708, 0.9925], ["Te", 0.5148, 0.171, 0.1495], ["Mo", 0.0166, 0.8367, 0.0695], ["Te", 0.6824, 0.5042, 0.9916], ["Te", 0.6841, 0.502, 0.1505], ["Mo", 0.016, 0.3358, 0.0704], ["Te", 0.6822, 0.0011, 0.9927], ["Te", 0.683, 0.0032, 0.1513], ["Zr", 0.127, 0.0316, 0.3245], ["O", 0.4371, 0.8871, 0.8064], ["Hf", 0.2693, 0.4741, 0.822], ["O", 0.9757, 0.1439, 0.4354], ["O", 0.6812, 0.374, 0.6221], ["Hf", 0.0634, 0.4356, 0.568], ["O", 0.0943, 0.9096, 0.5604], ["O", 0.3284, 0.1966, 0.6589], ["Hf", 0.992, 0.4208, 0.705], ["Hf", 0.8573, 0.9629, 0.4084], ["Zr", 0.7982, 0.7249, 0.5019], ["Hf", 0.5976, 0.9938, 0.3597], ["Hf", 0.7711, 0.761, 0.7562], ["O", 0.1899, 0.1785, 0.524], ["O", 0.9491, 0.4735, 0.6192], ["O", 0.9522, 0.7223, 0.4518], ["O", 0.0577, 0.6944, 0.8176], ["O", 0.4588, 0.4432, 0.7175], ["Hf", 0.5287, 0.4057, 0.7922], ["O", 0.6227, 0.695, 0.5334], ["Hf", 0.1146, 0.891, 0.4735], ["O", 0.6966, 0.562, 0.7878], ["O", 0.3407, 0.9588, 0.5948], ["O", 0.4312, 0.6611, 0.4828], ["O", 0.9847, 0.2696, 0.526], ["Hf", 0.0903, 0.2661, 0.3681], ["O", 0.2392, 0.596, 0.4148], ["O", 0.1867, 0.6718, 0.5822], ["O", 0.7161, 0.9268, 0.3462], ["O", 0.0821, 0.0901, 0.6199], ["O", 0.8798, 0.7434, 0.8244], ["O", 0.6855, 0.8468, 0.7978], ["O", 0.4916, 0.2438, 0.831], ["O", 0.464, 0.0891, 0.7284], ["O", 0.4327, 0.8461, 0.5328], ["O", 0.3775, 0.8257, 0.6797], ["O", 0.1832, 0.1531, 0.3977], ["O", 0.788, 0.3325, 0.5023], ["O", 0.8747, 0.5037, 0.3953], ["O", 0.8392, 0.8194, 0.5799], ["Hf", 0.6483, 0.2246, 0.6934], ["Hf", 0.4103, 0.9688, 0.4691], ["Hf", 0.6612, 0.4667, 0.3791], ["O", 0.7813, 0.6773, 0.6755], ["O", 0.7164, 0.7869, 0.4356], ["O", 0.9752, 0.3345, 0.4052], ["Hf", 0.598, 0.8435, 0.5006], ["O", 0.4799, 0.2751, 0.4094], ["O", 0.9547, 0.3545, 0.7858], ["O", 0.446, 0.6583, 0.6169], ["O", 0.422, 0.4572, 0.834], ["O", 0.8092, 0.4225, 0.8578], ["O", 0.4842, 0.6999, 0.3477], ["Zr", 0.657, 0.7256, 0.3401], ["Hf", 0.0636, 0.8671, 0.8073], ["O", 0.849, 0.6087, 0.5546], ["O", 0.3752, 0.66, 0.7574], ["O", 0.2279, 0.812, 0.4724], ["O", 0.2808, 0.0225, 0.8245], ["O", 0.5539, 0.0755, 0.2878], ["Hf", 0.0492, 0.1488, 0.8079], ["O", 0.1286, 0.9081, 0.3859], ["O", 0.2692, 0.3881, 0.3772], ["Hf", 0.8076, 0.2605, 0.8413], ["O", 0.7239, 0.1504, 0.3906], ["Hf", 0.4706, 0.1761, 0.3339], ["O", 0.4195, 0.6482, 0.8744], ["O", 0.5485, 0.5412, 0.3762], ["O", 0.1783, 0.9631, 0.6603], ["O", 0.5829, 0.7024, 0.7093], ["O", 0.1474, 0.304, 0.851], ["Zr", 0.1746, 0.2534, 0.6765], ["O", 0.0481, 0.8496, 0.277], ["Hf", 0.5412, 0.8384, 0.7537], ["O", 0.5895, 0.128, 0.6161], ["O", 0.306, 0.1203, 0.2971], ["Zr", 0.1996, 0.7893, 0.6456], ["Hf", 0.8403, 0.2091, 0.4591], ["Hf", 0.3943, 0.5557, 0.6916], ["O", 0.7646, 0.0137, 0.4801], ["O", 0.6296, 0.8855, 0.5889], ["O", 0.7097, 0.5274, 0.4651], ["Hf", 0.3932, 0.5574, 0.4047], ["Hf", 0.2636, 0.6716, 0.5017], ["Hf", 0.5083, 0.0911, 0.8215], ["O", 0.1977, 0.5863, 0.8376], ["O", 0.2982, 0.0561, 0.4858], ["O", 0.6802, 0.1956, 0.7774], ["O", 0.9747, 0.8807, 0.7364], ["Hf", 0.8687, 0.5676, 0.8063], ["O", 0.6166, 0.3407, 0.3143], ["Hf", 0.4946, 0.9328, 0.6172], ["O", 0.3989, 0.43, 0.4775], ["O", 0.5705, 0.536, 0.6071], ["Hf", 0.4973, 0.3675, 0.6441], ["O", 0.0732, 0.662, 0.3327], ["O", 0.1983, 0.163, 0.752], ["Zr", 0.0625, 0.5238, 0.381], ["O", 0.7774, 0.6347, 0.3405], ["O", 0.09, 0.417, 0.3141], ["Hf", 0.8269, 0.0754, 0.6744], ["O", 0.6745, 0.713, 0.2543], ["O", 0.5186, 0.8919, 0.4315], ["Hf", 0.9667, 0.7351, 0.3552], ["O", 0.6306, 0.9841, 0.6952], ["O", 0.5757, 0.3337, 0.7171], ["O", 0.2289, 0.4153, 0.7358], ["O", 0.4437, 0.0274, 0.3846], ["O", 0.8717, 0.122, 0.8397], ["Zr", 0.3225, 0.246, 0.4545], ["Zr", 0.6143, 0.2504, 0.5488], ["Hf", 0.8756, 0.5219, 0.483], ["O", 0.0488, 0.0068, 0.8469], ["O", 0.2043, 0.8661, 0.7471], ["Hf", 0.2896, 0.0622, 0.7286], ["O", 0.8234, 0.2463, 0.6809], ["Zr", 0.2565, 0.0778, 0.5825], ["Hf", 0.4232, 0.5325, 0.5517], ["O", 0.952, 0.9348, 0.4805], ["O", 0.0088, 0.7297, 0.6487], ["O", 0.3278, 0.4001, 0.6239], ["O", 0.6405, 0.1257, 0.8797], ["O", 0.8055, 0.8948, 0.6817], ["Hf", 0.978, 0.8805, 0.6447], ["O", 0.0822, 0.3599, 0.6442], ["O", 0.9192, 0.8834, 0.3535], ["Hf", 0.6635, 0.7412, 0.6244], ["Hf", 0.9972, 0.103, 0.5333], ["O", 0.9912, 0.1567, 0.7216], ["O", 0.0513, 0.5399, 0.4878], ["O", 0.8697, 0.4995, 0.725], ["O", 0.8731, 0.0806, 0.5947], ["O", 0.5708, 0.1033, 0.5011], ["O", 0.2394, 0.5036, 0.5398], ["O", 0.1393, 0.6152, 0.709], ["Hf", 0.234, 0.7166, 0.7791], ["Hf", 0.846, 0.5605, 0.6403], ["O", 0.4544, 0.257, 0.5599], ["O", 0.0417, 0.1349, 0.3085], ["H", 0.1437, 0.4554, 0.2804], ["H", 0.1072, 0.8275, 0.2608], ["H", 0.7239, 0.6752, 0.2436], ["H", 0.6158, 0.1213, 0.2578], ["H", 0.2869, 0.092, 0.8473], ["H", 0.4212, 0.7277, 0.8716], ["H", 0.5037, 0.6626, 0.8691], ["H", 0.806, 0.0354, 0.8459]]}, "structure_after_r2scan": {"lattice_angstrom": [[12.271, 0.0, 0.0], [-6.135, 10.627, 0.0], [0.0, 0.0, 22.711]], "sites_fractional": [["Mo", 0.2101, 0.6379, 0.0628], ["Te", 0.8625, 0.3025, 0.9813], ["Te", 0.8621, 0.3037, 0.1447], ["Mo", 0.3478, 0.9564, 0.0639], ["Te", 0.0281, 0.637, 0.9896], ["Te", 0.0281, 0.6373, 0.1352], ["Mo", 0.2124, 0.1383, 0.0628], ["Te", 0.8631, 0.8059, 0.9805], ["Te", 0.8666, 0.8077, 0.1447], ["Mo", 0.3462, 0.4541, 0.0628], ["Te", 0.0302, 0.1379, 0.9903], ["Te", 0.031, 0.1391, 0.1357], ["Mo", 0.5297, 0.8196, 0.0634], ["Te", 0.1977, 0.4726, 0.9802], ["Te", 0.1958, 0.4714, 0.1453], ["Mo", 0.5288, 0.3225, 0.0642], ["Te", 0.197, 0.9708, 0.9804], ["Te", 0.1965, 0.9715, 0.1452], ["Mo", 0.7131, 0.6385, 0.0639], ["Te", 0.363, 0.3044, 0.9798], ["Te", 0.3615, 0.3045, 0.1466], ["Mo", 0.8482, 0.9576, 0.0633], ["Te", 0.5309, 0.6369, 0.9926], ["Te", 0.5277, 0.6357, 0.1358], ["Mo", 0.7092, 0.1364, 0.0623], ["Te", 0.3626, 0.8056, 0.9814], ["Te", 0.3624, 0.8038, 0.146], ["Mo", 0.8462, 0.4557, 0.0622], ["Te", 0.5261, 0.1397, 0.9919], ["Te", 0.53, 0.1397, 0.1352], ["Mo", 0.0306, 0.8195, 0.0624], ["Te", 0.6941, 0.4721, 0.9806], ["Te", 0.6975, 0.4722, 0.1467], ["Mo", 0.0306, 0.3198, 0.0626], ["Te", 0.6956, 0.9701, 0.9802], ["Te", 0.6959, 0.9714, 0.1459], ["Zr", 0.1096, 0.029, 0.3266], ["O", 0.4318, 0.899, 0.8053], ["Hf", 0.2585, 0.473, 0.8233], ["O", 0.9612, 0.1494, 0.4398], ["O", 0.6792, 0.3825, 0.6239], ["Hf", 0.0586, 0.444, 0.5683], ["O", 0.0937, 0.9234, 0.5587], ["O", 0.3263, 0.2042, 0.6591], ["Hf", 0.9925, 0.4251, 0.7062], ["Hf", 0.8476, 0.9703, 0.4076], ["Zr", 0.7953, 0.7361, 0.5035], ["Hf", 0.5798, 0.9951, 0.3633], ["Hf", 0.7766, 0.7677, 0.7581], ["O", 0.1827, 0.1921, 0.5253], ["O", 0.9505, 0.4859, 0.6215], ["O", 0.949, 0.7313, 0.454], ["O", 0.0586, 0.6979, 0.8192], ["O", 0.4441, 0.4404, 0.7213], ["Hf", 0.5247, 0.4162, 0.7954], ["O", 0.6204, 0.7049, 0.5377], ["Hf", 0.1134, 0.9066, 0.471], ["O", 0.6956, 0.5666, 0.7933], ["O", 0.3792, 0.0106, 0.5765], ["O", 0.4286, 0.67, 0.4849], ["O", 0.972, 0.2766, 0.5275], ["Hf", 0.0752, 0.2646, 0.3735], ["O", 0.2336, 0.5979, 0.4181], ["O", 0.1776, 0.6748, 0.5816], ["O", 0.7005, 0.9285, 0.3503], ["O", 0.0853, 0.0961, 0.6238], ["O", 0.8839, 0.7488, 0.824], ["O", 0.7079, 0.8659, 0.8002], ["O", 0.493, 0.2557, 0.8329], ["O", 0.4685, 0.1066, 0.7271], ["O", 0.4292, 0.8505, 0.5381], ["O", 0.3644, 0.8477, 0.6747], ["O", 0.1586, 0.1417, 0.4014], ["O", 0.7807, 0.3454, 0.506], ["O", 0.8635, 0.5117, 0.3963], ["O", 0.8379, 0.8244, 0.5837], ["Hf", 0.6553, 0.246, 0.6962], ["Hf", 0.4115, 0.986, 0.4808], ["Hf", 0.6503, 0.471, 0.3802], ["O", 0.7709, 0.6741, 0.6799], ["O", 0.7081, 0.794, 0.4375], ["O", 0.9586, 0.3364, 0.4075], ["Hf", 0.5942, 0.8517, 0.5034], ["O", 0.4657, 0.2872, 0.41], ["O", 0.9618, 0.3659, 0.7879], ["O", 0.4449, 0.6715, 0.6211], ["O", 0.4174, 0.4721, 0.8363], ["O", 0.8148, 0.4286, 0.8602], ["O", 0.4706, 0.7007, 0.3521], ["Zr", 0.6444, 0.7297, 0.3418], ["Hf", 0.0668, 0.8726, 0.8081], ["O", 0.8392, 0.6141, 0.5564], ["O", 0.3701, 0.676, 0.7524], ["O", 0.2287, 0.8278, 0.4754], ["O", 0.2857, 0.0349, 0.8226], ["O", 0.5237, 0.0654, 0.2914], ["Hf", 0.0474, 0.1483, 0.808], ["O", 0.12, 0.904, 0.3834], ["O", 0.2574, 0.3755, 0.3944], ["Hf", 0.8111, 0.2659, 0.8426], ["O", 0.7168, 0.1498, 0.3909], ["Hf", 0.4559, 0.1793, 0.3373], ["O", 0.4694, 0.7097, 0.8566], ["O", 0.5351, 0.5424, 0.3764], ["O", 0.195, 0.9642, 0.6552], ["O", 0.5827, 0.708, 0.716], ["O", 0.1429, 0.3031, 0.8515], ["Zr", 0.1745, 0.2607, 0.6771], ["O", 0.0272, 0.8444, 0.2775], ["Hf", 0.5468, 0.8389, 0.7659], ["O", 0.6065, 0.1406, 0.6216], ["O", 0.2902, 0.1235, 0.3006], ["Zr", 0.1812, 0.7732, 0.6514], ["Hf", 0.8178, 0.2097, 0.4635], ["Hf", 0.3943, 0.5652, 0.694], ["O", 0.7575, 0.0181, 0.4838], ["O", 0.6304, 0.8967, 0.5923], ["O", 0.7055, 0.542, 0.4649], ["Hf", 0.3852, 0.56, 0.4102], ["Hf", 0.2611, 0.684, 0.5018], ["Hf", 0.5101, 0.1026, 0.8209], ["O", 0.2118, 0.6021, 0.8428], ["O", 0.2917, 0.0714, 0.4836], ["O", 0.6834, 0.2128, 0.7788], ["O", 0.9819, 0.8904, 0.736], ["Hf", 0.8688, 0.5704, 0.8078], ["O", 0.6064, 0.3405, 0.3177], ["Hf", 0.4972, 0.9461, 0.6192], ["O", 0.4025, 0.4433, 0.4827], ["O", 0.5645, 0.5475, 0.6136], ["Hf", 0.4944, 0.3762, 0.6463], ["O", 0.0638, 0.6604, 0.3361], ["O", 0.1973, 0.1683, 0.7513], ["Zr", 0.054, 0.525, 0.3856], ["O", 0.7634, 0.6383, 0.3403], ["O", 0.0986, 0.4226, 0.3209], ["Hf", 0.8221, 0.0787, 0.6777], ["O", 0.6677, 0.739, 0.2553], ["O", 0.5055, 0.8979, 0.4367], ["Hf", 0.954, 0.7317, 0.3568], ["O", 0.6261, 0.9763, 0.7027], ["O", 0.5786, 0.3521, 0.7195], ["O", 0.2221, 0.4255, 0.7366], ["O", 0.4457, 0.0492, 0.3948], ["O", 0.8712, 0.1259, 0.8364], ["Zr", 0.3086, 0.2603, 0.4526], ["Zr", 0.6096, 0.252, 0.5537], ["Hf", 0.8678, 0.5321, 0.4841], ["O", 0.0517, 0.011, 0.8479], ["O", 0.201, 0.872, 0.7489], ["Hf", 0.2906, 0.0678, 0.7266], ["O", 0.8269, 0.2544, 0.6845], ["Zr", 0.2604, 0.0893, 0.5801], ["Hf", 0.4194, 0.5434, 0.5552], ["O", 0.9436, 0.9421, 0.4815], ["O", 0.9997, 0.7385, 0.6485], ["O", 0.3251, 0.41, 0.6255], ["O", 0.6427, 0.1257, 0.8769], ["O", 0.8096, 0.9009, 0.6832], ["Hf", 0.9843, 0.8985, 0.6436], ["O", 0.0816, 0.3682, 0.6432], ["O", 0.9088, 0.8825, 0.3579], ["Hf", 0.6626, 0.7511, 0.6287], ["Hf", 0.9905, 0.1129, 0.5325], ["O", 0.9893, 0.1615, 0.7218], ["O", 0.0446, 0.5489, 0.4865], ["O", 0.8647, 0.5, 0.726], ["O", 0.875, 0.0873, 0.5986], ["O", 0.594, 0.1154, 0.5021], ["O", 0.2363, 0.5146, 0.5413], ["O", 0.1366, 0.6263, 0.7119], ["Hf", 0.2399, 0.731, 0.7842], ["Hf", 0.8402, 0.5681, 0.6419], ["O", 0.456, 0.2702, 0.5627], ["O", 0.0136, 0.1273, 0.3169], ["H", 0.1543, 0.4612, 0.2879], ["H", 0.0843, 0.8233, 0.2581], ["H", 0.7312, 0.7206, 0.2416], ["H", 0.5614, 0.0907, 0.2528], ["H", 0.2915, 0.1049, 0.8449], ["H", 0.4429, 0.7538, 0.8834], ["H", 0.5244, 0.6893, 0.8792], ["H", 0.8048, 0.0384, 0.8411]]}, "definitions": "The barrier for holes is the channel's valence edge less the insulator's, and that for electrons is the insulator's conduction edge less the channel's. By our own rule, the glass's valence edge passes over one filled level for every 20 anions, which in oxides usually puts it 0.2 to 0.7 eV under the highest, and with nitrogen can put it further. Its conduction edge passes over up to as many empty levels that are spread over fewer than ten atoms.", "run_times": ["r²SCAN and HSE06 on the channel in our DFT code, 2 runs (3 to 12 atoms): 17 to 235 s each on 16 vCPUs (AMD EPYC, Intel Xeon).", "melt, quench and vibrations of the glass with PET-MAD, 6 runs (105 atoms): 1,433 to 2,146 s each on 4 vCPUs (AMD EPYC).", "r²SCAN relaxation of the glass in our DFT code, 6 runs (105 atoms): 159 to 619 s each on 16 vCPUs (AMD EPYC, Intel Xeon).", "levels of the glass in our DFT code, once with HSE06 and twice with dielectric-dependent PBE0, 6 runs (105 atoms): 418 to 557 s each on 16 vCPUs (AMD EPYC).", "melt and quench of the film with PET-MAD, 16 runs (147 atoms): 833 to 2,819 s each on 4 vCPUs (AMD EPYC, Intel Xeon).", "relaxation of the sheet on the film with PET-MAD and D3, 16 runs (183 atoms): 457 to 833 s each on 4 vCPUs (AMD EPYC).", "r²SCAN+rVV10 relaxation of the stack in our DFT code, 16 runs (183 atoms): 135 to 378 s each on 16 vCPUs (AMD EPYC, Intel Xeon)."]}